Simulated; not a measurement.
{"material": "amorphous SiO₂/largely crystalline HfO₂ with an oxide layer of 50% U and 50% Zr", "family": "dipole layers between amorphous silica and largely crystalline hafnia", "design": {"dopant": "U", "codopant": "Zr", "share": 50}, "added_cations_1e14_per_cm2": {"U": 3.63, "Zr": 3.63}, "method": "Learned potentials made this structure. NEP89 quenched the two films, and PET-MAD relaxed them, and then, with every mass set to 25 u, melted the middle of the stack at 5000 K, held it at 3200 K for 4.5 ps, cooled it to 1400 K in 9 ps and then to 100 K, and relaxed it. r²SCAN at 500 eV (PAW, Γ point, dipole correction) then relaxed it for up to 12 steps, towards 0.12 eV/Å. Atoms tagged 0 stayed where the potentials put them, and those tagged 2 moved as one body. The undoped stacks' and crystalline oxides' values were calculated beforehand in the DFT code, with the same PAW files. A threshold shift is the vacuum step of a blank, which is the same stack with a layer of HfO₂, less this stack's.", "check_against_measurements": "This method missed its check: for six elements, differences between mean shifts were 0.32 V off, where 0.25 was allowed and predicting no change gives 0.44. That supports a large change's direction, and not its size. The other quantities are unchecked. No measured shift was compared for U. No measured shift was compared for Zr.", "limits": "There is no silicon channel, gate metal or fixed charge, and the layer was put at the interface by hand. The potentials have no explicit long-range electrostatics. PET-MAD's energies favour large dipoles more than r²SCAN's do, so it probably exaggerates differences between layers. The slab's free faces can set its gap. The melt's height is fixed by an assumed volume for each oxide, which the added thickness mostly repeats.", "note": "This is one small glass. Its step scatters from glass to glass by 0.6 to 1.2 V, depending on the layer, so only the mean of many is a prediction. A state's shares are as the DFT code divides it among the atoms, and another division would give other shares.", "zero_of_the_shifts": "The blank only adds HfO₂ to HfO₂, which should shift nothing, yet its vacuum step lies 0.26 ± 0.05 V from that of the stack with no layer, for an unknown cause. So the zero of these shifts is unsure by about that much, and those from the blank were mostly more negative than the measured ones. This layer's mean shift is negative from the blank and positive from the stack with no layer, so the calculation doesn't show which way it moves a threshold.", "threshold_shift_of_all_cells_V": {"mean": -0.184, "standard_error": 0.067, "cells": 123, "mean_from_the_stack_with_no_layer": 0.084}, "r2SCAN": {"vacuum_step_hafnia_less_silica_eV": -1.807, "slab_gap_eV": 1.962, "highest_filled_state_shares": {"O": 0.94, "Si": 0.0, "Hf": 0.05, "U": 0.01, "Zr": 0.0}, "lowest_empty_state_shares": {"O": 0.11, "Si": 0.0, "Hf": 0.0, "U": 0.88, "Zr": 0.0}, "threshold_shift_V": 0.705, "largest_force_left_eV_per_angstrom": 0.095, "dopants": {"U": {"effective_coordination_number": 4.71, "oxygen_bond_angstrom": 2.043, "share_of_its_oxygens_on_Si": 0.32, "share_of_its_oxygens_on_Hf": 0.5}, "Zr": {"effective_coordination_number": 4.93, "oxygen_bond_angstrom": 2.056, "share_of_its_oxygens_on_Si": 0.45, "share_of_its_oxygens_on_Hf": 0.45}}, "Si_O_Si_bridges": 39, "oxygens_on_one_Si": 18, "O_O_bonds": 0}, "structure_from_the_learned_potentials": {"cell_angstrom": [10.5, 10.5, 30.0], "elements": "O Si O Si O O Si Si O Si O Si O O O O Si O O O O Si Si O O O Si O O O O O Si O O O O Si O O O O Si O O Si Si Si O O O Si O O Si O O O O O O Si Si O O O O O Si Si Si Si O O O O O Hf O Hf O Hf O O O O Hf O O O Hf O O O Hf Hf O O O O O Hf O O O Hf O O O O O Hf Hf Hf Hf Hf Hf O O Hf O O O O Hf Hf O Hf O O Hf O Hf O O O O Hf Hf Hf O O O O O U O O O Zr O O O O O O O O O O O U O O Zr U O O Zr U Zr O", "tags": "1100011110000011101010000110011010101000100101000000110010011111111111001212111211112212122112111112212212221221121221222122121222221111221212111111111111111111111111111111", "positions_angstrom": [[8.524, 9.388, 13.314], [10.084, 5.11, 11.472], [5.775, 4.204, 5.713], [0.482, 7.724, 6.356], [7.397, 4.171, 7.722], [2.788, 3.708, 10.136], [5.858, 0.881, 10.342], [8.802, 0.396, 13.807], [8.579, 1.442, 12.497], [7.151, 4.893, 6.276], [1.87, 5.605, 8.591], [2.647, 4.184, 8.602], [4.549, 8.046, 6.614], [10.038, 4.964, 7.587], [6.587, 2.261, 9.724], [9.367, 3.645, 11.221], [5.938, 7.074, 10.003], [0.224, 9.252, 5.812], [7.438, 7.738, 9.988], [6.677, 8.81, 7.727], [10.27, 0.478, 14.528], [1.114, 0.074, 6.264], [10.056, 5.0, 5.956], [2.691, 8.866, 8.517], [0.391, 0.531, 7.632], [0.565, 1.781, 12.07], [2.61, 4.264, 11.658], [0.072, 7.45, 7.931], [1.223, 1.496, 5.483], [10.104, 5.9, 10.051], [10.379, 8.056, 15.558], [8.544, 4.627, 5.452], [3.622, 9.281, 9.888], [0.797, 4.043, 5.476], [0.723, 8.486, 12.853], [3.434, 2.932, 5.767], [6.948, 10.246, 9.985], [5.918, 7.465, 7.245], [4.088, 4.281, 7.866], [10.306, 6.548, 5.474], [7.794, 7.028, 15.004], [8.363, 1.619, 7.817], [0.286, 5.98, 8.612], [1.13, 4.868, 11.876], [2.669, 10.062, 6.317], [9.135, 3.766, 15.298], [9.507, 0.617, 8.44], [7.537, 9.067, 9.072], [5.611, 6.534, 8.537], [2.092, 7.518, 6.304], [8.942, 9.605, 8.544], [4.738, 3.371, 6.67], [2.307, 0.148, 13.369], [9.702, 1.249, 9.953], [7.131, 2.637, 8.207], [1.788, 3.089, 7.729], [0.573, 2.879, 19.317], [5.706, 2.26, 7.44], [6.842, 6.506, 6.308], [9.394, 6.07, 12.571], [4.419, 0.229, 9.764], [9.632, 2.047, 11.354], [5.268, 5.345, 12.23], [6.025, 5.76, 10.878], [2.155, 6.711, 15.686], [4.775, 8.177, 10.281], [3.674, 5.446, 11.956], [2.604, 9.248, 11.145], [2.196, 9.162, 12.714], [3.129, 7.984, 15.239], [1.808, 2.898, 6.092], [3.081, 8.616, 6.952], [2.841, 3.093, 12.729], [2.034, 8.986, 24.544], [5.828, 2.635, 20.181], [5.535, 8.984, 24.54], [3.88, 8.316, 18.607], [0.317, 6.84, 20.421], [9.001, 0.022, 20.847], [3.786, 2.586, 24.106], [3.447, 3.233, 19.999], [3.943, 1.387, 20.422], [7.378, 4.926, 19.1], [4.515, 7.377, 15.861], [3.788, 4.056, 22.716], [7.287, 4.055, 22.724], [5.379, 4.164, 18.935], [2.043, 6.543, 24.489], [8.964, 10.083, 16.983], [0.284, 4.059, 22.728], [7.284, 2.582, 24.111], [4.061, 0.623, 18.563], [5.564, 0.168, 20.871], [9.034, 6.542, 24.496], [3.728, 6.994, 20.384], [0.222, 1.214, 20.393], [1.931, 5.366, 20.812], [9.048, 2.646, 20.982], [9.052, 5.395, 20.939], [2.038, 3.735, 24.536], [7.289, 1.33, 22.525], [7.63, 1.298, 16.984], [3.793, 6.584, 22.53], [0.277, 1.333, 22.53], [2.562, 2.324, 15.382], [5.538, 5.173, 23.012], [0.282, 9.304, 22.731], [7.288, 6.582, 22.534], [0.15, 10.346, 18.945], [3.783, 9.304, 22.724], [9.033, 3.733, 24.544], [9.157, 3.933, 19.462], [2.031, 4.246, 19.061], [3.786, 7.835, 24.117], [3.622, 5.478, 16.645], [0.284, 7.838, 24.124], [9.035, 5.174, 23.02], [2.084, 0.577, 20.87], [5.536, 1.29, 24.476], [7.285, 7.834, 24.12], [3.784, 1.329, 22.525], [1.964, 7.91, 20.505], [7.287, 9.302, 22.726], [5.536, 6.54, 24.49], [8.969, 9.231, 19.061], [0.283, 2.586, 24.114], [5.46, 5.438, 20.745], [5.536, 10.418, 23.007], [0.287, 6.585, 22.539], [9.033, 8.986, 24.548], [2.033, 10.422, 23.013], [5.532, 3.732, 24.537], [7.238, 6.621, 20.314], [1.714, 4.854, 17.126], [5.736, 5.452, 17.193], [9.023, 7.851, 20.52], [2.033, 1.294, 24.481], [9.033, 10.422, 23.014], [7.386, 1.436, 20.446], [2.038, 5.175, 23.014], [3.672, 5.705, 18.784], [9.031, 1.291, 24.487], [5.082, 1.772, 14.849], [9.021, 2.612, 16.408], [7.262, 7.938, 18.61], [5.508, 9.309, 18.586], [5.786, 10.398, 16.861], [5.545, 7.976, 20.438], [9.47, 5.195, 16.06], [9.563, 7.755, 13.647], [10.38, 3.413, 14.296], [3.781, 3.54, 17.537], [4.663, 4.805, 15.04], [2.483, 9.266, 16.018], [5.754, 3.889, 12.64], [6.056, 2.544, 17.394], [10.457, 7.903, 18.193], [0.096, 5.441, 18.881], [3.197, 8.241, 13.644], [5.748, 1.119, 11.925], [7.268, 0.008, 18.887], [0.492, 9.86, 16.571], [5.794, 6.453, 13.292], [8.288, 2.208, 18.738], [4.343, 1.713, 16.677], [6.329, 5.849, 15.183], [7.643, 3.942, 14.612], [7.64, 0.976, 14.784], [0.332, 6.341, 16.864], [1.463, 1.995, 13.871], [6.352, 2.216, 13.473], [1.265, 0.95, 16.937]]}, "structure_after_r2SCAN": {"cell_angstrom": [10.5, 10.5, 30.0], "elements": "O Si O Si O O Si Si O Si O Si O O O O Si O O O O Si Si O O O Si O O O O O Si O O O O Si O O O O Si O O Si Si Si O O O Si O O Si O O O O O O Si Si O O O O O Si Si Si Si O O O O O Hf O Hf O Hf O O O O Hf O O O Hf O O O Hf Hf O O O O O Hf O O O Hf O O O O O Hf Hf Hf Hf Hf Hf O O Hf O O O O Hf Hf O Hf O O Hf O Hf O O O O Hf Hf Hf O O O O O U O O O Zr O O O O O O O O O O O U O O Zr U O O Zr U Zr O", "tags": "1100011110000011101010000110011010101000100101000000110010011111111111001212111211112212122112111112212212221221121221222122121222221111221212111111111111111111111111111111", "positions_angstrom": [[8.53, 9.236, 13.2], [10.113, 5.045, 11.46], [5.775, 4.204, 5.713], [0.482, 7.724, 6.356], [7.397, 4.171, 7.722], [2.787, 3.697, 10.14], [5.848, 0.866, 10.324], [8.848, 0.222, 13.726], [8.642, 1.327, 12.469], [7.151, 4.893, 6.276], [1.87, 5.605, 8.591], [2.647, 4.184, 8.602], [4.549, 8.046, 6.614], [10.038, 4.964, 7.587], [6.576, 2.251, 9.72], [9.428, 3.566, 11.241], [5.955, 7.067, 9.998], [0.224, 9.252, 5.812], [7.452, 7.732, 9.981], [6.677, 8.81, 7.727], [10.31, 0.236, 14.46], [1.114, 0.074, 6.264], [10.056, 5.0, 5.956], [2.691, 8.866, 8.517], [0.391, 0.531, 7.632], [0.64, 1.661, 12.02], [2.625, 4.221, 11.673], [0.072, 7.45, 7.931], [1.223, 1.496, 5.483], [10.112, 5.854, 10.056], [10.474, 7.847, 15.497], [8.544, 4.627, 5.452], [3.63, 9.25, 9.88], [0.797, 4.043, 5.476], [0.745, 8.29, 12.81], [3.434, 2.932, 5.767], [6.944, 10.243, 9.976], [5.918, 7.465, 7.245], [4.088, 4.281, 7.866], [10.306, 6.548, 5.474], [7.838, 6.936, 14.999], [8.363, 1.619, 7.817], [0.286, 5.98, 8.612], [1.154, 4.846, 11.898], [2.669, 10.062, 6.317], [9.156, 3.562, 15.255], [9.507, 0.617, 8.44], [7.537, 9.067, 9.072], [5.611, 6.534, 8.537], [2.092, 7.518, 6.304], [8.942, 9.605, 8.544], [4.738, 3.371, 6.67], [2.317, -0.059, 13.36], [9.724, 1.224, 9.942], [7.131, 2.637, 8.207], [1.788, 3.089, 7.729], [0.66, 2.502, 19.202], [5.706, 2.26, 7.44], [6.842, 6.506, 6.308], [9.368, 5.937, 12.576], [4.401, 0.215, 9.774], [9.693, 1.973, 11.351], [5.31, 5.268, 12.203], [6.033, 5.747, 10.862], [2.255, 6.567, 15.727], [4.799, 8.172, 10.278], [3.707, 5.379, 12.0], [2.617, 9.129, 11.138], [2.22, 8.954, 12.692], [3.217, 7.839, 15.25], [1.808, 2.898, 6.092], [3.081, 8.616, 6.952], [2.833, 3.029, 12.741], [2.092, 8.53, 24.415], [5.89, 2.246, 20.134], [5.592, 8.528, 24.411], [3.942, 8.003, 18.529], [0.383, 6.417, 20.319], [9.069, -0.398, 20.712], [3.843, 2.131, 23.977], [3.539, 2.863, 19.802], [3.984, 1.025, 20.312], [7.446, 4.504, 18.972], [4.61, 7.187, 15.831], [3.845, 3.6, 22.586], [7.344, 3.599, 22.595], [5.437, 3.743, 18.818], [2.101, 6.088, 24.359], [8.981, 9.779, 16.876], [0.342, 3.603, 22.598], [7.342, 2.126, 23.982], [4.094, 0.255, 18.464], [5.587, -0.273, 20.699], [9.092, 6.086, 24.366], [3.792, 6.583, 20.297], [0.265, 0.839, 20.263], [1.99, 4.935, 20.677], [9.114, 2.254, 20.866], [9.129, 4.961, 20.798], [2.096, 3.279, 24.407], [7.346, 0.874, 22.395], [7.668, 0.982, 16.89], [3.85, 6.129, 22.401], [0.335, 0.877, 22.4], [2.713, 1.968, 15.298], [5.595, 4.718, 22.883], [0.34, 8.849, 22.601], [7.345, 6.127, 22.404], [0.205, 10.0, 18.767], [3.841, 8.849, 22.594], [9.09, 3.278, 24.415], [9.232, 3.522, 19.305], [2.098, 3.874, 18.88], [3.844, 7.38, 23.988], [3.699, 5.222, 16.549], [0.342, 7.382, 23.994], [9.092, 4.719, 22.891], [2.127, 0.207, 20.731], [5.594, 0.835, 24.347], [7.342, 7.379, 23.991], [3.841, 0.874, 22.395], [2.025, 7.495, 20.406], [7.344, 8.846, 22.597], [5.594, 6.085, 24.36], [9.015, 8.818, 18.968], [0.341, 2.131, 23.985], [5.521, 5.033, 20.623], [5.593, 9.962, 22.878], [0.344, 6.13, 22.409], [9.09, 8.53, 24.419], [2.091, 9.966, 22.884], [5.59, 3.277, 24.408], [7.308, 6.197, 20.187], [1.785, 4.539, 16.945], [5.812, 5.201, 17.105], [9.092, 7.433, 20.418], [2.09, 0.839, 24.352], [9.091, 9.966, 22.885], [7.441, 1.041, 20.342], [2.095, 4.719, 22.885], [3.712, 5.367, 18.661], [9.088, 0.836, 24.358], [5.242, 1.645, 14.833], [8.96, 2.506, 16.447], [7.335, 7.558, 18.526], [5.549, 8.98, 18.539], [5.833, 10.119, 16.765], [5.606, 7.565, 20.325], [9.507, 5.027, 15.917], [9.562, 7.616, 13.618], [10.422, 3.13, 14.312], [3.86, 3.238, 17.37], [4.762, 4.638, 14.923], [2.615, 9.154, 16.009], [5.811, 3.807, 12.557], [6.111, 2.196, 17.427], [10.502, 7.565, 18.109], [0.166, 5.065, 18.73], [3.219, 8.052, 13.642], [5.77, 1.066, 11.914], [7.297, -0.396, 18.786], [0.522, 9.639, 16.508], [5.863, 6.362, 13.293], [8.423, 1.72, 18.666], [4.407, 1.362, 16.578], [6.413, 5.698, 15.143], [7.713, 3.753, 14.492], [7.722, 0.806, 14.729], [0.419, 6.066, 16.771], [1.534, 1.793, 13.828], [6.451, 2.15, 13.425], [1.146, 0.807, 16.788]]}, "run_times": ["melt and quench of 2 cells with the learned potential PET-MAD, 64 runs (172 atoms): 4,223 to 6,069 s each on 4 vCPUs (AMD EPYC).", "r²SCAN relaxation, 127 runs (172 atoms): 439 to 5,403 s each on 16 vCPUs (AMD EPYC, Intel Xeon).", "HSE06 single point, 4 runs (172 atoms): 706 to 1,193 s each on 16 vCPUs (AMD EPYC, Intel Xeon)."]}